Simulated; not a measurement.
{"formula": "Sr2PoBr2", "space_group": "P-3m1", "property": "Bader charges", "method": {"name": "r²SCAN+rVV10, with Bader's analysis of the density", "program": "our DFT code", "known_error": "In our tests on over 100 crystals, our DFT code's and VASP's mean charges of an element differed by 0.01 e in the median, and by about 0.3 e at most, in perchlorates, where our DFT code's match a calculation with all the electrons."}, "notes": ["A Bader charge is not an oxidation state: in a salt it's usually smaller, and in an alloy it also counts how the atoms share the space.", "Our own script averages the atoms' charges, and gives any maximum of the density on a bond between two like atoms of a non-metal or metalloid to those atoms.", "The values leave out spin–orbit coupling.", "The remaining notes are on the crystal's structure and ground state.", "Nearly all the compounds of Po from which the hull is built are copies of like elements' compounds, so a missing competing phase is likelier than usual.", "Without spin–orbit coupling, the gap in r²SCAN+rVV10 of a compound of Pb, Bi or Po can be far wider than the real one, as it is in PbTe and Bi₂Te₃.", "With spin–orbit coupling a gap in r²SCAN+rVV10 is usually too narrow, so it needn't be nearer the real one than the gap without."], "caution": "The crystal's structure or ground state is in some doubt; see the notes after the results.", "structure": {"cell": {"a": 4.938, "c": 8.47}, "sites": [["Sr", "2d", "1/3", "2/3", 0.2304], ["Po", "1a", 0, 0, 0], ["Br", "2d", "1/3", "2/3", 0.6291]], "relaxed_in": "r²SCAN+rVV10", "starting_structure": "a guess, made by putting other elements into another crystal's structure, with its cell estimated from like compounds, by learned potentials and a fit to DFT's volumes"}, "values": {"mean_charges_e": {"Sr": 1.54, "Po": -1.43, "Br": -0.83}, "mean_basin_volumes_Å3": {"Sr": 20.5, "Po": 57.5, "Br": 39.1}}, "ground_state": {"method": "r²SCAN+rVV10", "program": "our DFT code", "energy_above_hull_meV_per_atom": 25, "magnetic_order": "none"}, "notes_on_the_results": {"notes": ["The remaining notes are on the crystal's structure and ground state.", "The crystal's relaxation moved far from the starting structure.", "The crystal's strongest bonds, judged by their lengths, formed layers before its relaxation, and now form a three-dimensional network."]}, "run_times": {"this_property": ["Our DFT code, r²SCAN+rVV10 single point with Bader charges (5 atoms, 243 k-points): 19 s on 4 vCPUs (Intel Xeon)."]}}